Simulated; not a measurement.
{"formula": "LaMnRuAs2", "space_group": "I-4m2", "property": "altermagnetism and spin splitting", "method": {"name": "r²SCAN", "program": "dft", "known_error": "Its classing of a given order agreed with a second analysis for all 137 antiferromagnets in our tests, so it is as sure as the calculated order and structure."}, "notes": ["In the calculated order, spins are opposed in half of the Mn–Mn pairs at 3.99 Å and in all at 5.64 Å. The real crystal's pattern can be another.", "The remaining notes are on the crystal's structure and ground state.", "r²SCAN can give a metal moments that are too large, or that the real one lacks, and can choose the wrong order."], "caution": "The crystal's structure or ground state is in some doubt; see the notes after the results.", "structure": {"cell": {"a": 3.991, "c": 12.181}, "sites": [["La", "2a", 0, 0, 0], ["Mn", "2c", 0, 0.5, 0.25], ["Ru", "2d", 0, 0.5, 0.75], ["As", "4e", 0, 0, 0.3707]], "relaxed_in": "r²SCAN", "starting_structure": "a calculated one from the Alexandria database"}, "values": {"is_altermagnet": false, "largest_spin_moment_within_a_sphere_μB": 3.55}, "ground_state": {"method": "r²SCAN", "program": "dft", "energy_above_hull_meV_per_atom": 102, "magnetic_order": "antiferromagnetic"}, "notes_on_the_results": {"notes": ["It isn't an altermagnet, since a translation takes one spin's atoms to the other's, which makes the two spins' bands the same at every k-point. None of the orders that were searched is one.", "The remaining notes are on the crystal's structure and ground state.", "In its magnetic order, a distortion strains the crystal by up to 0.3% and shifts atoms by up to 0.01 Å, which is averaged out in the structure that is given."]}}